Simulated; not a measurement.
{"formula": "FeCO3", "space_group": "C2/c", "property": "magnetic ordering temperature, exchange couplings and magnons", "method": {"name": "r²SCAN+U (U = 2.5 eV on Fe) fit to collinear orders' energies, with a classical Monte Carlo", "program": "The DFT code and UppASD 6.0.2", "known_error": "On oxides and fluorides with a U it was mostly too low, and came within a quarter of the measured ordering temperature for 7 of 9 in our first test but only 1 of 11 in a second, where it gave 0.1 to 2 times the measured one, and it was far too high for a ferromagnetic iodide."}, "notes": ["These values belong to the calculated collinear order, which may well not be the real one, and another order would have others.", "The couplings are from the energies of collinear orders, with the relaxed crystal held. 22 runs were made, in cells of up to 40 atoms. The k-meshes have 24 to 48 points.", "The model leaves out anisotropy, which can hold a collinear order against a small gain.", "The Curie–Weiss temperature is much rougher than an ordering temperature, and can have the wrong sign where couplings compete.", "A coupling's neighbours are the number of such pairs that an atom of its first site has, on average.", "With the same couplings, quantum spins S would have mean-field and Curie–Weiss temperatures (S + 1)/S times as large as these classical ones.", "With a U the couplings and magnons may still be too strong. Classical spins order too low, which can hide that in the temperature.", "The remaining notes are on the crystal's structure and ground state.", "In our tests on oxides, the gap in r²SCAN with a U missed measured ones by 0.5 eV on average, and was about as often too wide as too narrow.", "r²SCAN+U can choose the wrong magnetic order, or give one to a crystal that really has none.", "With a U, an order of the d orbitals can distort a crystal far more than it really does."], "caution": "Some of these results are doubtful; see the notes after them.", "structure": {"cell": {"a": 8.066, "b": 4.749, "c": 5.763, "beta": 117.32}, "sites": [["Fe", "4c", 0.25, 0.25, 0], ["C", "4e", 0, 0.2458, 0.25], ["O", "4e", 0, 0.9754, 0.25], ["O", "8f", 0.1369, 0.3813, 0.2464]], "relaxed_in": "r²SCAN+U (U = 2.5 eV on Fe)", "starting_structure": "a measured one from the Crystallography Open Database"}, "values": {"neel_temperature_K": null, "mean_field_temperature_K": null, "curie_weiss_temperature_K": -29, "model_keeps_the_order": false, "magnon_bandwidth_meV": null, "mean_spins_with_what_they_induce_μB": {"Fe": 4.0}, "chief_couplings": [{"pair": "Fe–Fe", "distance_Å": 3.73, "neighbours": 4, "spins": "opposed", "J_meV": -1.23}, {"pair": "Fe–Fe", "distance_Å": 3.73, "neighbours": 2, "spins": "parallel", "J_meV": -0.25}, {"pair": "Fe–Fe", "distance_Å": 4.68, "neighbours": 2, "spins": "opposed", "J_meV": -0.24}, {"pair": "Fe–Fe", "distance_Å": 4.68, "neighbours": 2, "spins": "opposed", "J_meV": 0.15}, {"pair": "Fe–Fe", "distance_Å": 4.75, "neighbours": 2, "spins": "parallel", "J_meV": -0.19}, {"pair": "Fe–Fe", "distance_Å": 5.94, "neighbours": 2, "spins": "parallel", "J_meV": -0.38}, {"pair": "Fe–Fe", "distance_Å": 6.04, "neighbours": 4, "spins": "parallel", "J_meV": -0.16}]}, "measured": ["The measured magnetic order is antiferromagnetic, at 4.2 K, by polarised neutron scattering, on a single crystal (Brown and Forsyth, Journal of Physics C: Solid State Physics, 1977).", "The measured Néel temperature is 38.3 K, by Mössbauer spectroscopy (Ok, Physical Review, 1969).", "A real order can be non-collinear, or repeat over a longer distance than any of the few arrangements that are calculated.", "Measured on FeCO3 (R-3c): Curie-Weiss temperature -14 K (susceptibility fit above TN)."], "ground_state": {"method": "r²SCAN+U", "program": "dft", "energy_above_hull_meV_per_atom": 0, "magnetic_order": "antiferromagnetic"}, "notes_on_the_results": {"notes": ["They are fitted to E = −Σ J e·e over pairs of unit vectors, so a positive J favours parallel spins. There are 12 couplings, out to 7.5 Å, which take in those of longer bonds. Of the couplings, 5 are too small to tell from none, and taken as none. The fit misses the energies by 0.11 meV per spin, where those energies span 6.8 meV per spin. So large a misfit could hide weak couplings that matter, so the results are rough. One of the orders lies 1.5 meV per spin below the calculated order.", "All of one atom's couplings add up to: Fe +2.83 meV. In such a sum each counts as positive where it favours this order. In the model, parallel spins lie 5.1 meV per spin above this order, with the structure held.", "Cooled in UppASD, the model ends in another collinear order, 1.7 meV per spin below this order. That gain is 54.6% of the cooled state's energy. In that state the Fe–Fe pairs at 4.68 Å that are opposed in this order have a mean cosine of +1.00, and the Fe–Fe pairs at 5.94 Å that are parallel in this order have a mean cosine of −1.00.", "In a classical Monte Carlo (UppASD) the cooled state orders at 18 K, against 24 K in mean field. Since that state isn't the collinear order that was calculated, neither of its temperatures is given as a value.", "The remaining notes are on the crystal's structure and ground state.", "The crystal's relaxation began in space group R-3c with 10 atoms in the primitive cell, and didn't keep that symmetry."]}, "run_times": {"this_property": ["r²SCAN+U single point, 3 runs (20 atoms, 48 k-points, spin-polarised): 37 s to 3.2 min each on 4 vCPUs (AMD EPYC), summing to 6.2 min.", "r²SCAN+U single point, 19 runs (spin-polarised): from 93 s (20 atoms, 48 k-points) to 6.3 min (40 atoms, 24 k-points) on 16 vCPUs, summing to 79 min.", "UppASD, classical Heisenberg Monte Carlo temperature scan with the model's ground state (4 spins and 36 couplings per cell, supercells of some thousands of spins): 39 s on 16 vCPUs (AMD EPYC).", "Together these used 22 vCPU-hours."]}}